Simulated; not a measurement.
{"material": "P4/nmm PaAs₂(001) on Fm-3m ScS(100)", "family": "joints between two conductors", "design": {"substrate": "ScS", "film": "PaAs2", "fit": 1}, "method": "One abrupt interface between two stoichiometric slabs in vacuum, at 0 K, with the film strained to the substrate. Indices are on the axes of each space group's standard setting. Each crystal was relaxed beforehand in r²SCAN+rVV10 in VASP. The learned potential PET-MAD ranked its faces and endings, and with D3 chose the arrangement, and but for magnetic metals and some other magnets set the film's thinning and inner displacements and each slab's far face, which DFT holds as they are. r²SCAN+rVV10 in our DFT code (PAW, 480 eV, dipole correction) relaxed up to 6 Å on each side of the interface, and the same atoms of each slab alone, for up to three pairs of endings. The values are those of the pair with the highest work of separation less the cost of its two cuts, which is the potential's less what the bare slabs gain in DFT.", "check_against_measurements": {"summary": "The works were compared with published values for 30 pairs. The 6 pairs of solid elements, whose values rest on estimated surface energies, were 0.27 J/m² off (root mean square), but the 24 of a metal on a carbide, nitride or boride, mostly measured as liquid drops and then raised by 28% (the median by which the solid metals' calculated surface energies exceed their liquids' measured surface tensions), were 1.3 J/m² too high on average, and their differences hardly beat predicting none (1.15 against 1.26 J/m²). The work functions of 41 faces, nearly all of elements, were 0.31 eV off, and 0.11 eV too low on average. Works between other compounds, and the distance, are unchecked. About a fifth of the library was added after this comparison: most of its magnets, ordered alloys and semimetals, every crystal of over 24 atoms, and those with Pr, Nd or a noble gas.", "properties": {"work of separation": {"bar": "missed, with an error in a change of 1.18 J/m², against a bar of 0.45 and 1.44 for predicting no change", "least_change_taken_as_resolved": "1.45 J/m²"}, "contact potential": {"bar": "missed, with an error in a change of 0.41 eV, against a bar of 0.30 and 0.82 for predicting no change", "least_change_taken_as_resolved": "0.45 eV"}}}, "warnings": ["Nothing tests how far the two crystals would react in time, or whether this interface could be grown. Other faces, endings or oxygen contents can give very different values."], "substrate": {"formula": "ScS", "space_group": "Fm-3m", "lattice_lengths_A": [5.205, 5.205, 5.205], "face": "(100)", "cells_in_the_ending": 1, "outer_planes_before_relaxing": "ScS, ScS at 2.6 Å", "on_the_relaxed_bare_face": "each element's outermost atom lies at a depth of 0.0 Å for S and 0.3 Å for Sc", "bare_work_function_eV": 2.7}, "film": {"formula": "PaAs2", "space_group": "P4/nmm", "lattice_lengths_A": [3.998, 3.998, 8.139], "face": "(001)", "cells_in_the_ending": 1, "outer_planes_before_relaxing": "As, Pa at 0.7 Å, As₂ at 2.9 Å", "on_the_relaxed_bare_face": "each element's outermost atom lies at a depth of 0.0 Å for As and 0.7 Å for Pa", "note": "The lattice lengths are the unstrained crystal's, and the bare levels the strained film's.", "bare_work_function_eV": 4.67}, "fit": "4 cells of PaAs₂(001) on 5 of ScS(100), with [010] along [01-3], in 67.7 Å² and 98 atoms; the film is strained by +2.9% and +2.9% in the plane and −1.9% along its normal", "values": {"work_of_separation_J_per_m2": 0.98, "shortest_distance_across_A": 2.8, "contact_potential_eV": 1.96}, "standard_errors": {}, "definitions": {"work_of_separation_J_per_m2": "The energy to part the interface into two relaxed slabs, with the film still strained.", "shortest_distance_across_A": "The shortest distance between an atom of the substrate and one of the film.", "contact_potential_eV": "The film's work function less the substrate's, on the bare faces that join."}, "search": ["the learned potential PET-MAD, with D3's dispersion, relaxed 32 placings, and has a work of separation of 0.98 J/m² for this one", "ScS ends, before relaxing and in one cell of its face, in ScS, ScS at 2.6 Å", "PaAs₂ ends, before relaxing and in one cell of its face, in As, Pa at 0.7 Å, As₂ at 2.9 Å"], "other_endings": [], "bonding": "shortest distance across 2.80 Å (As–Sc, the film's atom first); contacts within 1.17 times their covalent radii and 0.7 Å of both atoms' shortest: As–Sc 8.9 per nm² at 2.80–3.30 Å, Pa–S 3.0 per nm² at 3.43–3.45 Å, Pa–Sc 5.9 per nm² at 3.76–3.89 Å", "structure": {"cell_A": [[3.68, 7.361, 0.0], [-7.361, 3.68, 0.0], [0.0, 0.0, 40.32]], "symbols": "Sc S Sc S Sc S Sc S Sc S Sc S Sc S Sc S Sc S Sc S Sc S Sc S Sc S Sc S Sc S Sc S Sc S Sc S Sc S Sc S Sc S Sc S Sc S Sc S Sc S As Pa As As Pa As As Pa As As Pa As As Pa As As Pa As As Pa As As Pa As As Pa As As Pa As As Pa As As Pa As As Pa As As Pa As As Pa As As Pa As", "substrate_atoms": 50, "positions_from_the_learned_potential_A": [[-3.68, 3.68, 7.02], [-1.84, 5.52, 6.72], [-1.84, 5.52, 9.4], [-3.68, 3.68, 9.48], [-3.68, 3.68, 12.03], [-1.84, 5.52, 12.03], [-1.87, 5.52, 14.64], [-3.68, 3.68, 14.7], [-3.69, 3.67, 17.7], [-1.96, 5.54, 17.27], [-3.68, 7.36, 7.02], [-1.84, 9.2, 6.72], [-1.84, 9.2, 9.4], [-3.68, 7.36, 9.48], [-3.68, 7.36, 12.03], [-1.84, 9.2, 12.03], [-1.81, 9.2, 14.64], [-3.67, 7.38, 14.64], [-3.7, 7.44, 17.27], [-1.74, 9.17, 17.29], [-3.68, 11.04, 7.02], [-5.52, 5.52, 6.72], [-5.52, 5.52, 9.4], [-3.68, 11.04, 9.48], [0.0, 0.0, 12.03], [-5.52, 5.52, 12.03], [-5.52, 5.55, 14.57], [-7.33, 3.68, 14.66], [-7.18, 3.7, 17.35], [-5.53, 5.65, 17.08], [-0.0, 3.68, 7.02], [1.84, 5.52, 6.72], [1.84, 5.52, 9.4], [-0.0, 3.68, 9.48], [0.0, 3.68, 12.03], [1.84, 5.52, 12.03], [1.85, 5.53, 14.59], [-0.03, 3.69, 14.67], [-0.19, 3.67, 17.39], [1.84, 5.53, 17.12], [-0.0, 7.36, 7.02], [-1.84, 1.84, 6.72], [-1.84, 1.84, 9.4], [-0.0, 7.36, 9.48], [0.0, 7.36, 12.03], [-1.84, 1.84, 12.03], [-1.84, 1.81, 14.56], [-0.02, 7.34, 14.64], [0.02, 7.27, 17.29], [-1.84, 1.72, 17.07], [-0.95, 9.13, 33.6], [-5.55, 4.53, 32.88], [-2.78, 10.04, 30.72], [-3.71, 3.6, 30.72], [-0.94, 9.13, 28.51], [-5.54, 4.53, 27.86], [-0.94, 9.13, 25.6], [-5.54, 4.52, 24.95], [-2.83, 10.0, 22.77], [-3.69, 3.6, 22.69], [-1.06, 9.12, 20.52], [-5.63, 4.38, 19.82], [-2.79, 5.45, 33.6], [-3.71, 8.21, 32.88], [-4.62, 6.35, 30.72], [-1.87, 7.28, 30.72], [-2.78, 5.45, 28.51], [-3.7, 8.21, 27.86], [-2.78, 5.44, 25.6], [-3.7, 8.2, 24.95], [-4.54, 6.22, 22.74], [-1.83, 7.29, 22.76], [-2.65, 5.48, 20.54], [-3.76, 8.12, 19.9], [2.73, 7.29, 33.6], [-1.87, 2.69, 32.88], [0.9, 8.2, 30.72], [-0.03, 1.76, 30.72], [2.74, 7.29, 28.51], [-1.86, 2.69, 27.86], [2.74, 7.28, 25.6], [-1.86, 2.68, 24.95], [0.81, 8.32, 22.73], [-0.03, 1.74, 22.77], [2.71, 7.3, 20.67], [-1.78, 2.86, 19.83], [0.89, 3.61, 33.6], [-0.03, 6.37, 32.88], [-0.94, 4.51, 30.72], [1.81, 5.44, 30.72], [0.9, 3.61, 28.51], [-0.02, 6.37, 27.86], [0.9, 3.6, 25.6], [-0.02, 6.36, 24.95], [-0.89, 4.54, 22.77], [1.82, 5.42, 22.78], [0.93, 3.57, 20.67], [0.04, 6.47, 19.89]], "relaxed_positions_A": [[-3.68, 3.68, 7.02], [-1.84, 5.52, 6.72], [-1.84, 5.52, 9.4], [-3.68, 3.68, 9.48], [-3.68, 3.68, 12.03], [-1.84, 5.52, 12.03], [-1.86, 5.51, 14.7], [-3.68, 3.68, 14.69], [-3.69, 3.67, 17.42], [-1.93, 5.53, 17.33], [-3.68, 7.36, 7.02], [-1.84, 9.2, 6.72], [-1.84, 9.2, 9.4], [-3.68, 7.36, 9.48], [-3.68, 7.36, 12.03], [-1.84, 9.2, 12.03], [-1.82, 9.2, 14.71], [-3.67, 7.38, 14.64], [-3.69, 7.44, 17.3], [-1.76, 9.17, 17.34], [-3.68, 11.04, 7.02], [-5.52, 5.52, 6.72], [-5.52, 5.52, 9.4], [-3.68, 11.04, 9.48], [0.0, 0.0, 12.03], [-5.52, 5.52, 12.03], [-5.53, 5.55, 14.63], [-7.34, 3.67, 14.63], [-7.2, 3.69, 17.24], [-5.53, 5.62, 17.14], [-0.0, 3.68, 7.02], [1.84, 5.52, 6.72], [1.84, 5.52, 9.4], [-0.0, 3.68, 9.48], [0.0, 3.68, 12.03], [1.84, 5.52, 12.03], [1.84, 5.52, 14.65], [-0.02, 3.69, 14.63], [-0.16, 3.66, 17.24], [1.85, 5.52, 17.19], [-0.0, 7.36, 7.02], [-1.84, 1.84, 6.72], [-1.84, 1.84, 9.4], [-0.0, 7.36, 9.48], [0.0, 7.36, 12.03], [-1.84, 1.84, 12.03], [-1.83, 1.8, 14.62], [-0.01, 7.34, 14.64], [0.0, 7.26, 17.3], [-1.84, 1.73, 17.13], [-0.95, 9.16, 33.78], [-5.55, 4.56, 33.06], [-2.78, 10.06, 30.9], [-3.71, 3.62, 30.89], [-0.94, 9.15, 28.68], [-5.54, 4.55, 28.03], [-0.94, 9.15, 25.78], [-5.54, 4.55, 25.13], [-2.87, 10.02, 22.9], [-3.69, 3.64, 22.87], [-0.99, 9.16, 20.68], [-5.62, 4.43, 19.96], [-2.79, 5.48, 33.78], [-3.71, 8.24, 33.06], [-4.62, 6.38, 30.9], [-1.87, 7.3, 30.89], [-2.78, 5.47, 28.68], [-3.7, 8.23, 28.03], [-2.78, 5.47, 25.78], [-3.7, 8.23, 25.13], [-4.47, 6.25, 22.89], [-1.85, 7.34, 22.9], [-2.71, 5.47, 20.69], [-3.75, 8.14, 20.01], [2.73, 7.32, 33.78], [-1.87, 2.72, 33.06], [0.9, 8.22, 30.9], [-0.03, 1.78, 30.89], [2.74, 7.31, 28.68], [-1.86, 2.71, 28.03], [2.74, 7.31, 25.78], [-1.86, 2.71, 25.13], [0.75, 8.36, 22.89], [-0.03, 1.76, 22.92], [2.7, 7.34, 20.82], [-1.79, 2.84, 19.98], [0.89, 3.64, 33.78], [-0.03, 6.4, 33.06], [-0.94, 4.54, 30.9], [1.81, 5.46, 30.89], [0.9, 3.63, 28.68], [-0.02, 6.39, 28.03], [0.9, 3.63, 25.78], [-0.02, 6.39, 25.13], [-0.84, 4.6, 22.91], [1.81, 5.46, 22.92], [0.94, 3.58, 20.83], [0.03, 6.47, 20.0]], "largest_force_eV_per_A": 0.033}, "run_times": ["structure search with the learned potential PET-MAD and D3 (98 atoms): 92 s on 16 vCPUs (Intel Xeon).", "r²SCAN+rVV10 relaxation of a slab in our DFT code, 2 runs (48 to 98 atoms): 171 to 1,693 s each on 16 vCPUs (Intel Xeon).", "r²SCAN+rVV10 single point of a slab in our DFT code, 2 runs (48 to 98 atoms): 269 to 1,302 s each on 16 vCPUs (Intel Xeon).", "r²SCAN+rVV10 relaxation of a slab in our DFT code (50 atoms): 24 s on 16 vCPUs (Intel Xeon).", "r²SCAN+rVV10 single point of a slab in our DFT code (50 atoms): 19 s on 16 vCPUs (Intel Xeon)."]}